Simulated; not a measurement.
{"formula": "HfRhPtIn", "space_group": "I-4m2", "property": "optical response and colour of a metal", "method": {"name": "r²SCAN", "program": "dft", "known_error": "In our tests on 21 metals, its reflectance near 633 nm missed the measured one by 4 percentage points in the median, but by 19 to 28 in copper, TiN and AuAl₂, and in an earlier test by 38 in VN."}, "notes": ["The spectrum is that of independent particles, without local fields or spin–orbit coupling. The free electrons' damping isn't calculated, but taken as 0.1 eV. The transitions between bands are smeared by 0.1 eV, and their lifetimes, which would smooth peaks and dips, are left out.", "A reflectance is a flat surface's at normal incidence, and the colour is that of its mirror reflection in daylight. They and ε are means over polarisations. The film is free-standing and has that mean ε, and the sunlight is AM1.5G. The sphere is far smaller than the wavelength, and a value for a range is a mean over photon energy.", "The lowest plasmon is taken as the first energy at which ε₁ rises through zero with an ε₂ under 2, or under 5 if that zero is sharp. The strongest peak of energy loss can lie far higher. Over 8 eV ε₁ often grazes zero, so the plasmon can be many eV wide, and another zero could have counted. Its energy hasn't been tested against measurement."], "values": {"unscreened_plasma_energy_of_free_electrons_eV": 2.3, "least_unscreened_plasma_energy_over_polarisations_eV": 1.93, "polarisation_of_plasmon_and_onset": "along c", "lowest_plasmon_eV": 14.03, "interband_onset_eV": null, "reflectance_percent": {"450 nm": 47, "550 nm": 56, "633 nm": 53, "650 nm": 53}, "permittivity_at_633_nm": {"ε1": 12, "ε2": 24}, "interband_ε2": {"0.5 eV": 44, "0.75 eV": 31, "1 eV": 27, "1.25 eV": 23, "1.5 eV": 22, "2 eV": 25, "3 eV": 17, "5 eV": 12}, "colour_CIELAB": {"L*": 79, "a*": -4, "b*": 6, "C*": 8}, "sunlight_absorbed_by_an_opaque_piece_percent": 47, "daylight_through_a_10_nm_film_percent": 17, "width_of_hyperbolic_range_eV": 0.0, "absorption_of_a_small_sphere_in_water_um2_per_um3": {"400 to 700 nm": 11, "700 to 1350 nm": 3.9}, "mean_interband_ε2_from_800_to_2500_nm": 28}, "structure": {"cell": {"a": 4.232, "c": 7.605}, "sites": [["Hf", "2a", 0, 0, 0], ["Rh", "2c", 0, 0.5, 0.25], ["Pt", "2d", 0, 0.5, 0.75], ["In", "2b", 0, 0, 0.5]], "relaxed_in": "r²SCAN", "starting_structure": "a calculated one from the Alexandria database"}, "ground_state": {"method": "r²SCAN", "program": "dft", "energy_above_hull_meV_per_atom": 49, "magnetic_order": "none"}, "notes_on_the_results": {"notes": ["The free electrons' plasma energy is 2.30 eV (1.9 across c and 2.9 along c). The plasmon is given for light polarised along c, where the crystal conducts best. That polarisation's ε₁ first rises through zero at 0.76 eV, but with an ε₂ of 33 that is too damped to count as a plasmon. The lowest zero that is sharp, or has little loss, is the plasmon at 14.03 eV.", "Up to 8 eV, the mean ε₂ of the transitions between bands has a local peak of 14 at 4.8 eV. For light polarised along c, the ε₂ of the transitions between bands is already over 1 at 0.3 eV, the lowest energy that is looked at, so no onset is given. A clear window, in which it stays under 1 just above the plasmon, is looked for only where the plasmon lies under 5 eV.", "At 633 nm, depending on the polarisation, it reflects 51% across c and 57% along c, a contrast of 6 points.", "The absorption of a small sphere of it in water has no strong, clear peak between 0.5 and 5 eV, but rises to 40 μm² per μm³ by 5 eV. The sphere's plasmon needs ε₁ near −3.5 and a small ε₂.", "From 2.18 eV to 2.68 eV, ε₁ is negative for one polarisation and positive for another, and that is the widest of several such stretches. But to count as hyperbolic it has to be larger in size than ε₂ in both, and no such range is 0.05 eV wide. Within that stretch it comes nearest at 2.35 eV, where ε is 5.3 + 26i across c and −4.5 + 23i along c."]}, "run_times": {"this_property": ["r²SCAN single point with independent-particle optics (4 atoms, 800 k-points, 400-point k-mesh for the optics, 74 bands, k·p interpolation between the k-points): 40 s on 4 vCPUs (AMD EPYC)."]}}